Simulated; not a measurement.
{"formula": "K2TlInSe4", "space_group": "I-4", "property": "relaxed structure and formation energy", "method": {"name": "r²SCAN+rVV10", "program": "dft"}, "notes": ["A learned potential took the relaxation's first steps, and DFT finished it. No distortion of lower symmetry was looked for, except any that an order of spins or orbitals brings, so the crystal may be unstable against one.", "The values with spin–orbit coupling rest on a further run, with no atom moved. All the others leave it out.", "The hull is built from a list of measured and predicted phases of these elements, in the same method. Most of those were relaxed by a learned potential and then loosely by DFT, which in a few left the potential's cell as it was.", "Without spin–orbit coupling, which lowers free atoms of Tl, Pb, Bi and Po, the cohesive energy is too high.", "A label such as K1 counts that element's sites, in the structure's order.", "The formation energy is relative to bcc K, hcp Tl, fcc In and trigonal Se.", "Our list of phases has no other structure of this formula, so none was compared.", "The gap in r²SCAN+rVV10 is typically 20 to 30% too narrow, by our tests."], "structure": {"cell": {"a": 7.619, "c": 8.837}, "sites": [["K", "2a", 0, 0, 0], ["K", "2c", 0, 0.5, 0.25], ["Tl", "2b", 0, 0, 0.5], ["In", "2d", 0, 0.5, 0.75], ["Se", "8g", 0.1862, 0.2549, 0.6273]], "relaxed_in": "r²SCAN+rVV10", "before_relaxation": {"source": "a calculated one from the Alexandria database", "space_group": "I-4", "cell": {"a": 7.638, "c": 9.593}, "sites": [["K", "2a", 0, 0, 0], ["K", "2c", 0, 0.5, 0.25], ["Tl", "2b", 0, 0, 0.5], ["In", "2d", 0, 0.5, 0.75], ["Se", "8g", 0.1842, 0.2551, 0.6277]]}}, "values": {"formation_energy_eV_per_atom": -0.901, "energy_above_hull_meV_per_atom": 58, "cohesive_energy_eV_per_atom": 3.11, "band_gap_eV": 1.24, "gap_is_direct": true, "least_direct_gap_eV": 1.24, "density_g_per_cm3": 4.62, "volume_Å3_per_atom": 32.07, "magnetic_order": "none", "formation_energy_with_spin_orbit_eV_per_atom": -0.899, "band_gap_with_spin_orbit_eV": 1.22, "least_direct_gap_with_spin_orbit_eV": 1.22, "dimensions_of_bonding": 3, "is_polar": false, "nearest_neighbours_Å": {"In–Se": 2.58, "Tl–Se": 2.66, "K–Se": 3.24}, "neighbours": {"K1": "8 Se (4 at 3.24 and 4 at 4.08 Å)", "K2": "8 Se (4 at 3.27 and 4 at 4.08 Å) [distorted KSe₈ triangular dodecahedron]", "Tl": "4 Se at 2.66 Å [TlSe₄, with angles of 100 and 130°]", "In": "4 Se at 2.58 Å [InSe₄, with angles of 100 and 130°]", "Se": "1 In at 2.58 Å, 1 Tl at 2.66 Å (In–Se–Tl 114°) and 4 K (1 at 3.24, 1 at 3.27 and 2 at 4.08 Å)"}, "lowest_mixture_of_other_formulas": [{"formula": "KInSe2", "space_group": "I4/mcm", "share_of_atoms": 0.5, "formation_energy_eV_per_atom": -1.109, "structure_is_by_analogy": true}, {"formula": "KTlSe2", "space_group": "I4/mcm", "share_of_atoms": 0.5, "formation_energy_eV_per_atom": -0.808, "structure_is_from": "the Materials Project"}], "energy_above_that_mixture_meV_per_atom": 58}, "notes_on_the_results": {"notes": ["Through its 4 Se, Tl shares corners with 4 In. Through its 4 Se, In shares corners with 4 Tl. That count leaves out K.", "The KInSe₂ in the mixture lies 14 meV per atom below a measured form, which is in space group C2/c (COD 1526917).", "No moments survive from a start with parallel spins.", "The band gap is direct, at Γ."], "on_the_method": {"known_error": "On compounds with a large volume per atom in our tests, it missed measured formation enthalpies by 0.06 eV per atom and volumes by 1.7% on average. Its competing phases and elements may have used any of our builds. Put on one zero, their energies agreed within 0.13 meV per atom in nine of ten, but about one magnetic run in fifty ended in another state."}}, "run_times": {"relaxation_and_ground_state": ["The learned potential PET-MAD, first guess at the structure, which DFT may not use (8 atoms): 8 s on 4 vCPUs (AMD EPYC).", "r²SCAN+rVV10 single point, 3 runs (8 atoms): from 7 s (3×3×3 k-mesh) to 19 s (192 k-points) on 4 vCPUs (Intel Xeon), summing to 40 s.", "r²SCAN+rVV10 relaxation (8 atoms, 45 k-points, 5 steps): 22 s on 4 vCPUs (Intel Xeon).", "r²SCAN+rVV10 single point with band energies, 2 runs (8 atoms, 45 k-points): 8 s (bands at 3 k-points) and 16 s (bands at 44 k-points) on 4 vCPUs (Intel Xeon).", "r²SCAN+rVV10+SOC single point with band energies (8 atoms, 3×3×3 k-mesh, bands at 9 k-points): 5 s on 16 vCPUs (AMD EPYC).", "Together these used 7.6 vCPU-minutes."]}}